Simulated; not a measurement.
{"material": "amorphous Hf₆₅Ti₁₉La₁₆ oxide", "nominal_atomic_percent": {"Hf": 22.26, "La": 5.48, "O": 65.75, "Ti": 6.51}, "how_its_cells_were_made": "The learned potential PET-MAD-S 1.6 cooled 6 melts of about 99 atoms (starting temperature 4300 to 4500 K) at 94 to 99 K/ps, with its pressure corrected to DFT's, to 45% of their starting temperature, and then to 300 K in a few ps. VASP, in r²SCAN+rVV10 without spin, then relaxed each glass's atoms and volume at 0 K. Springs kept the hot anions from pairing. So fast a quench leaves more disorder than a real glass has, and the composition may really crystallise or unmix.", "cell": "Number 1 of 6. One cell's values scatter about the glass's.", "atoms_in_the_cell": {"Hf": 22, "La": 6, "O": 65, "Ti": 6}, "structure": {"method": "A learned potential's quench, last relaxed in r²SCAN+rVV10 by our DFT code.", "cubic_cell_side_angstrom": 10.987, "positions_angstrom": {"Hf": [[10.2, 9.87, 3.29], [6.79, 8.62, 8.91], [5.1, 6.48, 2.44], [3.09, 5.92, 8.76], [5.46, 0.79, 7.83], [0.26, 0.37, 6.6], [7.9, 10.31, 6.21], [9.12, 1.56, 0.96], [5.28, 0.02, 0.65], [1.76, 7.82, 2.58], [6.57, 2.11, 4.51], [0.51, 4.4, 0.3], [7.6, 4.36, 2.37], [9.57, 10.59, 9.5], [2.13, 4.53, 3.42], [9.15, 5.6, 9.21], [3.23, 8.97, 7.36], [4.39, 3.87, 6.21], [3.59, 8.5, 10.87], [10.49, 2.69, 3.64], [0.58, 7.56, 9.98], [5.92, 5.32, 10.0]], "La": [[0.46, 3.85, 6.97], [10.72, 7.94, 6.58], [2.81, 1.96, 9.27], [1.65, 0.75, 1.54], [7.0, 6.69, 5.74], [8.25, 7.66, 1.09]], "O": [[10.59, 0.28, 0.14], [7.57, 4.17, 9.35], [6.89, 2.2, 8.27], [10.89, 9.15, 8.99], [2.31, 6.86, 7.08], [6.37, 5.48, 3.64], [10.49, 7.93, 2.58], [9.32, 6.83, 4.94], [1.75, 2.92, 0.1], [8.44, 9.65, 2.29], [1.25, 9.8, 2.99], [6.87, 8.99, 5.06], [0.95, 1.63, 7.92], [3.74, 10.75, 8.03], [8.32, 9.3, 10.25], [4.25, 2.37, 7.5], [8.37, 5.42, 7.3], [9.91, 9.91, 5.24], [2.38, 4.14, 8.2], [1.51, 8.28, 0.6], [2.56, 4.51, 5.4], [3.73, 8.01, 1.81], [0.04, 4.54, 4.32], [6.6, 3.67, 5.94], [5.57, 9.18, 10.69], [4.71, 5.92, 5.81], [10.33, 3.14, 1.55], [5.48, 10.63, 2.64], [6.11, 2.86, 2.6], [1.41, 9.74, 6.66], [6.39, 8.0, 2.63], [1.04, 5.69, 2.1], [5.38, 1.12, 9.9], [1.05, 7.1, 4.52], [7.39, 6.78, 9.74], [2.52, 8.1, 9.15], [3.8, 4.55, 2.12], [1.54, 2.7, 3.0], [5.08, 8.15, 7.98], [7.95, 3.29, 0.68], [6.97, 10.45, 8.12], [8.43, 3.04, 3.73], [9.49, 0.02, 7.48], [7.11, 0.95, 0.77], [1.67, 5.78, 10.23], [3.27, 10.48, 0.12], [4.33, 6.53, 10.4], [8.14, 8.38, 7.28], [3.25, 6.44, 3.53], [7.76, 0.3, 4.22], [10.38, 4.1, 9.67], [10.24, 0.82, 2.69], [6.31, 0.74, 6.03], [10.77, 6.42, 8.27], [8.73, 1.48, 9.94], [4.91, 5.03, 8.29], [6.41, 5.66, 1.08], [4.63, 2.64, 4.71], [9.08, 5.69, 2.42], [3.96, 1.55, 1.36], [9.29, 2.88, 6.84], [10.01, 6.58, 10.82], [5.33, 3.5, 10.77], [3.67, 8.45, 5.46], [0.25, 1.77, 5.24]], "Ti": [[6.86, 9.77, 3.35], [10.38, 6.28, 3.64], [7.81, 3.59, 7.37], [7.01, 2.3, 10.15], [3.14, 6.74, 5.39], [4.72, 3.14, 1.49]]}}, "density": {"method": "The volume that VASP's r²SCAN+rVV10 gave after the learned potential's quench.", "known_error": "It was 4% from the measured density (root mean square) in 45 oxide glasses and dense films.", "g_per_cm3": 7.62}, "thermal_conductivity": {"method": "Calculated by the harmonic theory of Allen and Feldman, in r²SCAN+rVV10 without spin, by our plane-wave PAW DFT code. That relaxed the cell's atoms again at its volume, to 0.003 eV/Å, and found its force constants by perturbation theory, at 500 eV and Γ. They were interpolated to 4×4×4 wavevectors, with the long-ranged forces of the Born charges. A mode's diffusivity sums its couplings to the others by the heat flux, and we gave that sum's delta function a Gaussian's standard deviation of 1.1 meV, which is four spacings of the lower half of the modes. The modes have Bose–Einstein statistics, and the structure is frozen at every temperature. Anharmonicity, the long free paths of sound waves, any electrons' heat and a film's interfaces are left out.", "known_error": "It usually reads low, and it failed its check on films. For about 55 bulk oxide glasses at room temperature, it gave a median 0.8 of the measured value, and 0.65 to 1.1 for eight in ten. About a quarter of those were measured as diffusivities, which we multiplied by our own heat capacities. For 19 oxide and nitride films the median was 0.8 too, but that range was 0.5 to 1.6, and it predicted the changes between one laboratory's films no better than assuming none. In–Zn and In–Ga–Zn oxides read 0.45 to 0.75, and no oxide of Hf or Zr could be checked. Other temperatures are nearly unchecked, and the cold values can be much lower still, as Si₃N₄'s was at 100 K.", "at_300_k_w_per_m_k": 0.757, "along_x_y_and_z_at_300_k_w_per_m_k": [0.752, 0.772, 0.746], "by_temperature_w_per_m_k": {"100 K": 0.375, "150 K": 0.516, "200 K": 0.623, "250 K": 0.701, "300 K": 0.757, "400 K": 0.827, "500 K": 0.866, "600 K": 0.89}}, "dielectric_response": {"method": "Perturbation theory in r²SCAN+rVV10 by our DFT code, on a shifted 2×2×2 mesh, with the ions' part from the harmonic modes at Γ. One soft mode can dominate that part in a cell.", "known_error": "These weren't themselves checked against measurements. In 356 oxide cells both constants were a median 2% above those of a method in VASP, whose static constant erred by about 25% against measured oxides. That one was 1.6 to 1.8 times too high for five of nine films with much La or Zr, and only 0.4 to 0.6 of the four highest measured constants, those of Nb₂O₅, SrTa₂O₆, LaLuO₃ and a bismuth borate.", "electronic_dielectric_constant": 4.3, "static_dielectric_constant": 20.7, "mean_born_charges_e": {"Hf": 4.98, "La": 4.37, "O": -2.5, "Ti": 4.46}}, "run_times": ["r²SCAN+rVV10 relaxation, perturbation theory with a field and Allen–Feldman sums in our DFT code (99 atoms): 792 s on 16 vCPUs (AMD EPYC)."]}